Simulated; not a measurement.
{"formula": "Se2F", "space_group": "P1", "property": "electric field gradients and quadrupole couplings", "method": {"name": "r²SCAN+rVV10", "program": "dft", "known_error": "In our tests on 74 crystals, 83 quadrupole couplings of various elements lay typically 10% from the measured ones, and within 25% four times in five, though small ones can be far off."}, "notes": ["The gradients are for atoms at rest. Vzz is the tensor's principal value of largest size. A site's number counts its element's sites in the structure's order."], "caution": "Some of these results are doubtful; see the notes after them.", "values": {"sites": {"Se1": {"Vzz_1e21_V_per_m2": -18.9, "asymmetry": 0.85}, "Se2": {"Vzz_1e21_V_per_m2": -30.1, "asymmetry": 0.52}, "Se3": {"Vzz_1e21_V_per_m2": -66.4, "asymmetry": 0.39}, "Se4": {"Vzz_1e21_V_per_m2": -67.6, "asymmetry": 0.59}, "F1": {"Vzz_1e21_V_per_m2": 15.4, "asymmetry": 0.28, "Vzz_axis": "towards a neighbouring Se"}, "F2": {"Vzz_1e21_V_per_m2": 9.3, "asymmetry": 0.67, "Vzz_axis": "towards a neighbouring Se"}}}, "structure": {"cell": {"a": 3.466, "b": 5.676, "c": 7.127, "alpha": 107.81, "beta": 100.26, "gamma": 106.79}, "sites": [["Se", "1a", 0, 0, 0], ["Se", "1a", 0.311, 0.3367, 0.3917], ["Se", "1a", 0.3323, 0.7014, 0.0279], ["Se", "1a", 0.6788, 0.1078, 0.5139], ["F", "1a", 0.2395, 0.9, 0.5987], ["F", "1a", 0.7956, 0.4401, 0.0642]], "relaxed_in": "r²SCAN+rVV10", "starting_structure": "a calculated one from the Alexandria database"}, "ground_state": {"method": "r²SCAN+rVV10", "program": "dft", "energy_above_hull_meV_per_atom": 129, "magnetic_order": "none"}, "notes_on_the_results": {"notes": ["By Löwdin's projections, F1's p orbital along the axis of Vzz holds 1.68 electrons, and the two across it 1.94 each on average; F2's p orbital along the axis of Vzz holds 1.76 electrons, and the two across it 1.92 each on average. These counts move charge from anions to cations, so they compare only between sites with like neighbours, and to about 0.03 electron. In our tests such counts followed large changes of a gradient, but not always those of about 10%.", "Where the asymmetry is near 1, Vzz's sign and axis say little.", "The remaining notes are on the crystal's structure and ground state.", "The crystal's relaxation moved far from the starting structure.", "At its size, the gap in r²SCAN+rVV10 is typically 20 to 40% too narrow, by our tests, and can be under half the real one."]}, "run_times": {"this_property": ["r²SCAN+rVV10 single point with electric field gradients (6 atoms, 378 k-points): 16 s on 16 vCPUs (Intel Xeon).", "r²SCAN+rVV10 single point (6 atoms, 378 k-points): 22 s on 16 vCPUs (Intel Xeon).", "Together these used 10 vCPU-minutes."]}}